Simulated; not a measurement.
{"series": "interstitial In in a stack of amorphous Al₂O₃ on amorphous InGaZnO₄, by its depth at interface 1, amorphous InGaZnO₄ under amorphous Al₂O₃", "what_changes": "its depth, and with it the local bonds and strain, and the potential of any built-in field, which in a glass is an accident of this small cell", "about": "These values are gathered from the members' own records, and the series may have further members that aren't given here. A pair of members is compared in the methods that have both. The methods disagree on it if two put it in opposite orders, each by more than any stated margin, and it's otherwise too close to tell if one is within that margin. Signs are counted likewise. A percentage is null where the mean size is within the margin. Agreement between methods doesn't show that they're right.", "quantities": [{"quantity": "the formation energy of charge +3, in eV, with atoms exchanged with their elements and the Fermi level at the valence edge of amorphous InGaZnO₄", "methods_and_checks": ["Plane-wave PAW DFT, with waves that fade out about a cutoff of 510 eV and end at 561, the one k-point (¼, ¼, ¼) and 0.01 eV of Gaussian smearing. The meta-GGA r²SCAN and the screened hybrid HSE06 each relaxed all the atoms, at a fixed lattice. Each cell is a periodic stack of 200 to 350 atoms or so, and a charge's images are corrected for in a model of layered dielectrics. Each charge has the lowest form that a search found near that site with the charge kept at the defect. Where a level lies outside the stack's gap, one of its charges is only metastable, and may lie several eV over a form that gives its carrier to the bands. A layer's band edges are calculated apart, in the same functional on a k-mesh, and lined up by the potential at its inner atoms. They are the bulk material's, and lack a thin layer's confinement, though a monolayer's are those of the lone sheet. A crystal's have r²SCAN's shift from spin–orbit coupling, which nothing else has, and a glass's lie in the tails of its bands. Against 10 measured levels of dangling bonds at Si and SiC under SiO₂, HSE06 was 0.58 eV off on average (28% of the gap). That failed our check, as it did no better between like cases than predicting no change. On Si its +1/0 levels were on average 0.31 eV too low (28%), and its 0/−1 levels 0.13 eV too high (12%). On SiC those of a C adatom over a second-layer C, which may not be the measured centre, were 2.01 eV too high (62%). Against 46 measured levels of main-group defects in bulk crystals, placed in the middle of such stacks' channels, HSE06 gave a value for 43, and was 0.13 eV off on average (7% of the gap). That missed our marks, but beat predicting no change between like cases. Against 24 measured levels of transition metals placed likewise, HSE06 was 0.18 eV off on average (13% of the gap). That passed our check. Against 9 measured levels in insulators, which are less surely assigned, HSE06 gave a value for 7, and was 0.54 eV off on average (8% of the insulator's calculated gap), mostly too low. That missed our marks, but beat predicting no change between like cases. Against 36 measured valence offsets at insulators, HSE06 was 0.73 eV off on average (36% of their size), mostly too low. That missed our marks, but beat predicting no change between like cases. HSE06's isotropic hyperfine couplings were a median of 22% from 9 measured ones. That missed our marks, but beat predicting no change between like cases."], "members": [{"member": "5.8 Å into the amorphous InGaZnO₄ from interface 2, amorphous InGaZnO₄ over amorphous Al₂O₃ (started beside O75)", "note": "In HSE06 these atoms have left their sites in the clean stack, by up to 2.5 Å: in charge +3, Ga17. The energies and levels of such a charge include that rearrangement. In HSE06's charge +3 the stack has rebonded well beyond the defect, and an atom over 5 Å away has moved by over 1 Å. Its energy and levels include that rearrangement. In HSE06's charge +3 the added atom has pushed one of the stack's own over 2 Å away. The place given is the added atom's, and the trap may lie several Å from it. In HSE06's charge +3 the atoms that have moved or rebonded reach nearly or right across the cell, so that form may need its own periodic images. ", "HSE06": -7.49, "HISS": -9.42}, {"member": "4.1 Å into the amorphous InGaZnO₄ from interface 1, amorphous InGaZnO₄ under amorphous Al₂O₃ (started beside O74)", "note": "In HSE06 these atoms have left their sites in the clean stack, by up to 2.1 Å: in charge +3, Zn41. The energies and levels of such a charge include that rearrangement. In HSE06's charge +3 the added atom has pushed one of the stack's own over 2 Å away. The place given is the added atom's, and the trap may lie several Å from it. In HSE06's charge +3 the atoms that have moved or rebonded reach nearly or right across the cell, so that form may need its own periodic images. A cell of twice the area gave no check of it.", "HSE06": -6.84, "HISS": -8.59, "r²SCAN": -4.64}, {"member": "1.5 Å into the amorphous InGaZnO₄ from interface 1, amorphous InGaZnO₄ under amorphous Al₂O₃ (started beside O134)", "note": "In HSE06's charge +3 the stack has rebonded well beyond the defect, and an atom over 5 Å away has moved by over 1 Å. Its energy and levels include that rearrangement. In a cell of twice the area, charge +2 didn't stay at the defect or gave no result, so it may be bound only by the small cell.", "HSE06": -7.48, "HISS": -9.32, "r²SCAN": -5.18}, {"member": "1.3 Å into the amorphous InGaZnO₄ from interface 1, amorphous InGaZnO₄ under amorphous Al₂O₃ (started beside O122)", "note": "In HSE06's charge +3, +2 and +1 the added atom has displaced one of the stack's own, which leaves In25 as the interstitial. The place given is that one's, but the near atoms are centred on the added atom. A cell of twice the area moves HSE06's energy of charge +3 by +0.20 eV, so the values aren't converged to better than that. In HSE06 the far atoms' potential fits the model of charge +3 poorly, so its correction is less sure.", "HSE06": -5.88, "HISS": -7.7, "r²SCAN": -3.66}, {"member": "0.5 Å into the amorphous InGaZnO₄ from interface 1, amorphous InGaZnO₄ under amorphous Al₂O₃ (started beside O216)", "HSE06": -6.64, "HISS": -8.18, "r²SCAN": -4.57}, {"member": "4.8 Å into the amorphous Al₂O₃ from interface 2, amorphous InGaZnO₄ over amorphous Al₂O₃ (started beside O79)", "note": "Its own record counts from the other face of amorphous InGaZnO₄, whose edge differs by -0.14 eV in HSE06.", "HSE06": -6.99, "HISS": -8.83, "r²SCAN": -4.64}]}, {"quantity": "the level +3/+2, in eV over the valence edge of amorphous InGaZnO₄", "methods_and_checks": ["Plane-wave PAW DFT, with waves that fade out about a cutoff of 510 eV and end at 561, the one k-point (¼, ¼, ¼) and 0.01 eV of Gaussian smearing. The meta-GGA r²SCAN and the screened hybrid HSE06 each relaxed all the atoms, at a fixed lattice. Each cell is a periodic stack of 200 to 350 atoms or so, and a charge's images are corrected for in a model of layered dielectrics. Each charge has the lowest form that a search found near that site with the charge kept at the defect. Where a level lies outside the stack's gap, one of its charges is only metastable, and may lie several eV over a form that gives its carrier to the bands. A layer's band edges are calculated apart, in the same functional on a k-mesh, and lined up by the potential at its inner atoms. They are the bulk material's, and lack a thin layer's confinement, though a monolayer's are those of the lone sheet. A crystal's have r²SCAN's shift from spin–orbit coupling, which nothing else has, and a glass's lie in the tails of its bands. Against 10 measured levels of dangling bonds at Si and SiC under SiO₂, HSE06 was 0.58 eV off on average (28% of the gap). That failed our check, as it did no better between like cases than predicting no change. On Si its +1/0 levels were on average 0.31 eV too low (28%), and its 0/−1 levels 0.13 eV too high (12%). On SiC those of a C adatom over a second-layer C, which may not be the measured centre, were 2.01 eV too high (62%). Against 46 measured levels of main-group defects in bulk crystals, placed in the middle of such stacks' channels, HSE06 gave a value for 43, and was 0.13 eV off on average (7% of the gap). That missed our marks, but beat predicting no change between like cases. Against 24 measured levels of transition metals placed likewise, HSE06 was 0.18 eV off on average (13% of the gap). That passed our check. Against 9 measured levels in insulators, which are less surely assigned, HSE06 gave a value for 7, and was 0.54 eV off on average (8% of the insulator's calculated gap), mostly too low. That missed our marks, but beat predicting no change between like cases. Against 36 measured valence offsets at insulators, HSE06 was 0.73 eV off on average (36% of their size), mostly too low. That missed our marks, but beat predicting no change between like cases. HSE06's isotropic hyperfine couplings were a median of 22% from 9 measured ones. That missed our marks, but beat predicting no change between like cases."], "members": [{"member": "in charge +3, 4.1 Å into the amorphous InGaZnO₄ from interface 1, amorphous InGaZnO₄ under amorphous Al₂O₃; in charge +2, 0.4 Å into the amorphous InGaZnO₄ from interface 1, amorphous InGaZnO₄ under amorphous Al₂O₃ (started beside O74)", "note": "In HSE06 these two charges are never the lowest together. In HSE06 these atoms have left their sites in the clean stack, by up to 2.1 Å: in charge +3, Zn41. The energies and levels of such a charge include that rearrangement. In HSE06's charge +3 the added atom has pushed one of the stack's own over 2 Å away. The place given is the added atom's, and the trap may lie several Å from it. In HSE06's charge +3 the atoms that have moved or rebonded reach nearly or right across the cell, so that form may need its own periodic images. A cell of twice the area gave no check of it.", "HSE06": 2.93, "HISS": 3.62, "TASK": 1.92, "r²SCAN": 1.95}, {"member": "in charge +3, 1.5 Å into the amorphous InGaZnO₄ from interface 1, amorphous InGaZnO₄ under amorphous Al₂O₃; in charge +2, 1.7 Å into the amorphous InGaZnO₄ from interface 1, amorphous InGaZnO₄ under amorphous Al₂O₃ (started beside O134)", "note": "In HSE06 these two charges are never the lowest together. In HSE06's charge +3 the stack has rebonded well beyond the defect, and an atom over 5 Å away has moved by over 1 Å. Its energy and levels include that rearrangement. In a cell of twice the area, charge +2 didn't stay at the defect or gave no result, so it may be bound only by the small cell.", "HSE06": 3.62, "HISS": 4.48, "TASK": 2.58}, {"member": "in charge +3, 1.3 Å into the amorphous InGaZnO₄ from interface 1, amorphous InGaZnO₄ under amorphous Al₂O₃; in charge +2, 1.5 Å into the amorphous InGaZnO₄ from interface 1, amorphous InGaZnO₄ under amorphous Al₂O₃ (started beside O122)", "note": "In HSE06 these two charges are never the lowest together. In HSE06's charge +3, +2 and +1 the added atom has displaced one of the stack's own, which leaves In25 as the interstitial. The place given is that one's, but the near atoms are centred on the added atom. A cell of twice the area moves HSE06's energy of charge +3 by +0.20 eV, so the values aren't converged to better than that. In HSE06 the far atoms' potential fits the model of charge +3 poorly, so its correction is less sure.", "HSE06": 2.43, "HISS": 3.21, "TASK": 1.45, "r²SCAN": 1.45}, {"member": "in charge +3, 0.5 Å into the amorphous InGaZnO₄ from interface 1, amorphous InGaZnO₄ under amorphous Al₂O₃; in charge +2, 0.4 Å into the amorphous InGaZnO₄ from interface 1, amorphous InGaZnO₄ under amorphous Al₂O₃ (started beside O216)", "note": "In HSE06 these two charges are never the lowest together.", "HSE06": 2.73, "HISS": 3.21, "TASK": 2.16, "r²SCAN": 1.89}, {"member": "in charge +3, 4.8 Å into the amorphous Al₂O₃ from interface 2, amorphous InGaZnO₄ over amorphous Al₂O₃; in charge +2, 5.2 Å into the amorphous Al₂O₃ from interface 2, amorphous InGaZnO₄ over amorphous Al₂O₃ (started beside O79)", "note": "In HSE06 these two charges are never the lowest together. Its own record counts from the other face of amorphous InGaZnO₄, whose edge differs by -0.14 eV in HSE06.", "HSE06": 3.44, "HISS": 4.06, "TASK": 2.75, "r²SCAN": 2.53}], "agreement": {"margin": 0.05, "HISS against HSE06": {"on_each_member's_sign": {"agree": 5, "disagree": 0}, "on_each_pair's_order": {"agree": 9, "disagree": 0, "too_close_to_tell": 1}, "mean_difference": 0.686, "mean_absolute_difference_as_percent_of_the_mean_size": 22.6, "mean_absolute_difference_in_changes_between_members_as_percent_of_their_mean_size": 29.8}, "TASK against HSE06": {"on_each_member's_sign": {"agree": 5, "disagree": 0}, "on_each_pair's_order": {"agree": 8, "disagree": 2}, "mean_difference": -0.858, "mean_absolute_difference_as_percent_of_the_mean_size": 28.3, "mean_absolute_difference_in_changes_between_members_as_percent_of_their_mean_size": 40.8}, "r²SCAN against HSE06": {"on_each_member's_sign": {"agree": 4, "disagree": 0}, "on_each_pair's_order": {"agree": 6, "disagree": 0}, "mean_difference": -0.928, "mean_absolute_difference_as_percent_of_the_mean_size": 32.2, "mean_absolute_difference_in_changes_between_members_as_percent_of_their_mean_size": 15.2}}}, {"quantity": "the level +3/+1, in eV over the valence edge of amorphous InGaZnO₄", "methods_and_checks": ["Plane-wave PAW DFT, with waves that fade out about a cutoff of 510 eV and end at 561, the one k-point (¼, ¼, ¼) and 0.01 eV of Gaussian smearing. The meta-GGA r²SCAN and the screened hybrid HSE06 each relaxed all the atoms, at a fixed lattice. Each cell is a periodic stack of 200 to 350 atoms or so, and a charge's images are corrected for in a model of layered dielectrics. Each charge has the lowest form that a search found near that site with the charge kept at the defect. Where a level lies outside the stack's gap, one of its charges is only metastable, and may lie several eV over a form that gives its carrier to the bands. A layer's band edges are calculated apart, in the same functional on a k-mesh, and lined up by the potential at its inner atoms. They are the bulk material's, and lack a thin layer's confinement, though a monolayer's are those of the lone sheet. A crystal's have r²SCAN's shift from spin–orbit coupling, which nothing else has, and a glass's lie in the tails of its bands. Against 10 measured levels of dangling bonds at Si and SiC under SiO₂, HSE06 was 0.58 eV off on average (28% of the gap). That failed our check, as it did no better between like cases than predicting no change. On Si its +1/0 levels were on average 0.31 eV too low (28%), and its 0/−1 levels 0.13 eV too high (12%). On SiC those of a C adatom over a second-layer C, which may not be the measured centre, were 2.01 eV too high (62%). Against 46 measured levels of main-group defects in bulk crystals, placed in the middle of such stacks' channels, HSE06 gave a value for 43, and was 0.13 eV off on average (7% of the gap). That missed our marks, but beat predicting no change between like cases. Against 24 measured levels of transition metals placed likewise, HSE06 was 0.18 eV off on average (13% of the gap). That passed our check. Against 9 measured levels in insulators, which are less surely assigned, HSE06 gave a value for 7, and was 0.54 eV off on average (8% of the insulator's calculated gap), mostly too low. That missed our marks, but beat predicting no change between like cases. Against 36 measured valence offsets at insulators, HSE06 was 0.73 eV off on average (36% of their size), mostly too low. That missed our marks, but beat predicting no change between like cases. HSE06's isotropic hyperfine couplings were a median of 22% from 9 measured ones. That missed our marks, but beat predicting no change between like cases."], "members": [{"member": "in charge +3, 4.1 Å into the amorphous InGaZnO₄ from interface 1, amorphous InGaZnO₄ under amorphous Al₂O₃; in charge +1, 0.3 Å into the amorphous InGaZnO₄ from interface 1, amorphous InGaZnO₄ under amorphous Al₂O₃ (started beside O74)", "note": "In HSE06 these atoms have left their sites in the clean stack, by up to 2.1 Å: in charge +3, Zn41. The energies and levels of such a charge include that rearrangement. In HSE06's charge +3 the added atom has pushed one of the stack's own over 2 Å away. The place given is the added atom's, and the trap may lie several Å from it. In HSE06's charge +3 the atoms that have moved or rebonded reach nearly or right across the cell, so that form may need its own periodic images. A cell of twice the area gave no check of it.", "HSE06": 2.69, "HISS": 3.32, "TASK": 1.96, "r²SCAN": 1.81}, {"member": "in charge +3, 1.5 Å into the amorphous InGaZnO₄ from interface 1, amorphous InGaZnO₄ under amorphous Al₂O₃; in charge +1, 1.8 Å into the amorphous InGaZnO₄ from interface 1, amorphous InGaZnO₄ under amorphous Al₂O₃ (started beside O134)", "note": "In HSE06's charge +3 the stack has rebonded well beyond the defect, and an atom over 5 Å away has moved by over 1 Å. Its energy and levels include that rearrangement. In a cell of twice the area, charge +2 didn't stay at the defect or gave no result, so it may be bound only by the small cell.", "HSE06": 3.08, "HISS": 3.82, "TASK": 2.28, "r²SCAN": 2.1}, {"member": "in charge +3, 1.3 Å into the amorphous InGaZnO₄ from interface 1, amorphous InGaZnO₄ under amorphous Al₂O₃; in charge +1, 1.8 Å into the amorphous InGaZnO₄ from interface 1, amorphous InGaZnO₄ under amorphous Al₂O₃ (started beside O122)", "note": "In HSE06's charge +3, +2 and +1 the added atom has displaced one of the stack's own, which leaves In25 as the interstitial. The place given is that one's, but the near atoms are centred on the added atom. A cell of twice the area moves HSE06's energy of charge +3 by +0.20 eV, so the values aren't converged to better than that. In HSE06 the far atoms' potential fits the model of charge +3 poorly, so its correction is less sure.", "HSE06": 2.17, "HISS": 2.84, "TASK": 1.27, "r²SCAN": 1.25}, {"member": "in charge +3, 0.5 Å into the amorphous InGaZnO₄ from interface 1, amorphous InGaZnO₄ under amorphous Al₂O₃; in charge +1, 0.3 Å into the amorphous InGaZnO₄ from interface 1, amorphous InGaZnO₄ under amorphous Al₂O₃ (started beside O216)", "HSE06": 2.59, "HISS": 3.11, "TASK": 2.08, "r²SCAN": 1.78}, {"member": "in charge +3, 4.8 Å into the amorphous Al₂O₃ from interface 2, amorphous InGaZnO₄ over amorphous Al₂O₃; in charge +1, 5.3 Å into the amorphous Al₂O₃ from interface 2, amorphous InGaZnO₄ over amorphous Al₂O₃ (started beside O79)", "note": "Its own record counts from the other face of amorphous InGaZnO₄, whose edge differs by -0.14 eV in HSE06.", "HSE06": 3.21, "HISS": 3.87, "TASK": 2.47, "r²SCAN": 2.32}], "agreement": {"margin": 0.05, "HISS against HSE06": {"on_each_member's_sign": {"agree": 5, "disagree": 0}, "on_each_pair's_order": {"agree": 9, "disagree": 0, "too_close_to_tell": 1}, "mean_difference": 0.644, "mean_absolute_difference_as_percent_of_the_mean_size": 23.4, "mean_absolute_difference_in_changes_between_members_as_percent_of_their_mean_size": 18.7}, "TASK against HSE06": {"on_each_member's_sign": {"agree": 5, "disagree": 0}, "on_each_pair's_order": {"agree": 9, "disagree": 1}, "mean_difference": -0.736, "mean_absolute_difference_as_percent_of_the_mean_size": 26.8, "mean_absolute_difference_in_changes_between_members_as_percent_of_their_mean_size": 33.1}, "r²SCAN against HSE06": {"on_each_member's_sign": {"agree": 5, "disagree": 0}, "on_each_pair's_order": {"agree": 9, "disagree": 0, "too_close_to_tell": 1}, "mean_difference": -0.896, "mean_absolute_difference_as_percent_of_the_mean_size": 32.6, "mean_absolute_difference_in_changes_between_members_as_percent_of_their_mean_size": 14.8}}}, {"quantity": "the formation energy of charge +1, in eV, with atoms exchanged with their elements and the Fermi level at the valence edge of amorphous InGaZnO₄", "methods_and_checks": ["Plane-wave PAW DFT, with waves that fade out about a cutoff of 510 eV and end at 561, the one k-point (¼, ¼, ¼) and 0.01 eV of Gaussian smearing. The meta-GGA r²SCAN and the screened hybrid HSE06 each relaxed all the atoms, at a fixed lattice. Each cell is a periodic stack of 200 to 350 atoms or so, and a charge's images are corrected for in a model of layered dielectrics. Each charge has the lowest form that a search found near that site with the charge kept at the defect. Where a level lies outside the stack's gap, one of its charges is only metastable, and may lie several eV over a form that gives its carrier to the bands. A layer's band edges are calculated apart, in the same functional on a k-mesh, and lined up by the potential at its inner atoms. They are the bulk material's, and lack a thin layer's confinement, though a monolayer's are those of the lone sheet. A crystal's have r²SCAN's shift from spin–orbit coupling, which nothing else has, and a glass's lie in the tails of its bands. Against 10 measured levels of dangling bonds at Si and SiC under SiO₂, HSE06 was 0.58 eV off on average (28% of the gap). That failed our check, as it did no better between like cases than predicting no change. On Si its +1/0 levels were on average 0.31 eV too low (28%), and its 0/−1 levels 0.13 eV too high (12%). On SiC those of a C adatom over a second-layer C, which may not be the measured centre, were 2.01 eV too high (62%). Against 46 measured levels of main-group defects in bulk crystals, placed in the middle of such stacks' channels, HSE06 gave a value for 43, and was 0.13 eV off on average (7% of the gap). That missed our marks, but beat predicting no change between like cases. Against 24 measured levels of transition metals placed likewise, HSE06 was 0.18 eV off on average (13% of the gap). That passed our check. Against 9 measured levels in insulators, which are less surely assigned, HSE06 gave a value for 7, and was 0.54 eV off on average (8% of the insulator's calculated gap), mostly too low. That missed our marks, but beat predicting no change between like cases. Against 36 measured valence offsets at insulators, HSE06 was 0.73 eV off on average (36% of their size), mostly too low. That missed our marks, but beat predicting no change between like cases. HSE06's isotropic hyperfine couplings were a median of 22% from 9 measured ones. That missed our marks, but beat predicting no change between like cases."], "members": [{"member": "1.8 Å into the amorphous InGaZnO₄ from interface 1, amorphous InGaZnO₄ under amorphous Al₂O₃ (started beside O134)", "note": "In HSE06's charge +3 the stack has rebonded well beyond the defect, and an atom over 5 Å away has moved by over 1 Å. Its energy and levels include that rearrangement. In a cell of twice the area, charge +2 didn't stay at the defect or gave no result, so it may be bound only by the small cell.", "HSE06": -1.32, "HISS": -1.67, "r²SCAN": -0.97}, {"member": "1.8 Å into the amorphous InGaZnO₄ from interface 1, amorphous InGaZnO₄ under amorphous Al₂O₃ (started beside O122)", "note": "In HSE06's charge +3, +2 and +1 the added atom has displaced one of the stack's own, which leaves In25 as the interstitial. The place given is that one's, but the near atoms are centred on the added atom. A cell of twice the area moves HSE06's energy of charge +3 by +0.20 eV, so the values aren't converged to better than that. In HSE06 the far atoms' potential fits the model of charge +3 poorly, so its correction is less sure.", "HSE06": -1.53, "HISS": -2.01, "r²SCAN": -1.15}, {"member": "0.3 Å into the amorphous InGaZnO₄ from interface 1, amorphous InGaZnO₄ under amorphous Al₂O₃ (started beside O74)", "note": "In HSE06 these atoms have left their sites in the clean stack, by up to 2.1 Å: in charge +3, Zn41. The energies and levels of such a charge include that rearrangement. In HSE06's charge +3 the added atom has pushed one of the stack's own over 2 Å away. The place given is the added atom's, and the trap may lie several Å from it. In HSE06's charge +3 the atoms that have moved or rebonded reach nearly or right across the cell, so that form may need its own periodic images. A cell of twice the area gave no check of it.", "HSE06": -1.47, "HISS": -1.95, "r²SCAN": -1.01}, {"member": "0.3 Å into the amorphous InGaZnO₄ from interface 1, amorphous InGaZnO₄ under amorphous Al₂O₃ (started beside O216)", "HSE06": -1.47, "HISS": -1.95, "r²SCAN": -1.01}, {"member": "5.3 Å into the amorphous Al₂O₃ from interface 2, amorphous InGaZnO₄ over amorphous Al₂O₃ (started beside O79)", "note": "Its own record counts from the other face of amorphous InGaZnO₄, whose edge differs by -0.14 eV in HSE06.", "HSE06": -0.59, "HISS": -1.1, "r²SCAN": 0.0}], "agreement": {"margin": 0.05, "all methods": {"on_each_member's_sign": {"agree": 4, "disagree": 0, "too_close_to_tell": 1}, "on_each_pair's_order": {"agree": 7, "disagree": 0, "too_close_to_tell": 3}}, "HISS against HSE06": {"on_each_member's_sign": {"agree": 5, "disagree": 0}, "on_each_pair's_order": {"agree": 9, "disagree": 0, "too_close_to_tell": 1}, "mean_difference": -0.46, "mean_absolute_difference_as_percent_of_the_mean_size": 36.1, "mean_absolute_difference_in_changes_between_members_as_percent_of_their_mean_size": 15.8}, "r²SCAN against HSE06": {"on_each_member's_sign": {"agree": 4, "disagree": 0, "too_close_to_tell": 1}, "on_each_pair's_order": {"agree": 7, "disagree": 0, "too_close_to_tell": 3}, "mean_difference": 0.448, "mean_absolute_difference_as_percent_of_the_mean_size": 35.1, "mean_absolute_difference_in_changes_between_members_as_percent_of_their_mean_size": 27.6}}}, {"quantity": "the level +2/+1, in eV over the valence edge of amorphous InGaZnO₄", "methods_and_checks": ["Plane-wave PAW DFT, with waves that fade out about a cutoff of 510 eV and end at 561, the one k-point (¼, ¼, ¼) and 0.01 eV of Gaussian smearing. The meta-GGA r²SCAN and the screened hybrid HSE06 each relaxed all the atoms, at a fixed lattice. Each cell is a periodic stack of 200 to 350 atoms or so, and a charge's images are corrected for in a model of layered dielectrics. Each charge has the lowest form that a search found near that site with the charge kept at the defect. Where a level lies outside the stack's gap, one of its charges is only metastable, and may lie several eV over a form that gives its carrier to the bands. A layer's band edges are calculated apart, in the same functional on a k-mesh, and lined up by the potential at its inner atoms. They are the bulk material's, and lack a thin layer's confinement, though a monolayer's are those of the lone sheet. A crystal's have r²SCAN's shift from spin–orbit coupling, which nothing else has, and a glass's lie in the tails of its bands. Against 10 measured levels of dangling bonds at Si and SiC under SiO₂, HSE06 was 0.58 eV off on average (28% of the gap). That failed our check, as it did no better between like cases than predicting no change. On Si its +1/0 levels were on average 0.31 eV too low (28%), and its 0/−1 levels 0.13 eV too high (12%). On SiC those of a C adatom over a second-layer C, which may not be the measured centre, were 2.01 eV too high (62%). Against 46 measured levels of main-group defects in bulk crystals, placed in the middle of such stacks' channels, HSE06 gave a value for 43, and was 0.13 eV off on average (7% of the gap). That missed our marks, but beat predicting no change between like cases. Against 24 measured levels of transition metals placed likewise, HSE06 was 0.18 eV off on average (13% of the gap). That passed our check. Against 9 measured levels in insulators, which are less surely assigned, HSE06 gave a value for 7, and was 0.54 eV off on average (8% of the insulator's calculated gap), mostly too low. That missed our marks, but beat predicting no change between like cases. Against 36 measured valence offsets at insulators, HSE06 was 0.73 eV off on average (36% of their size), mostly too low. That missed our marks, but beat predicting no change between like cases. HSE06's isotropic hyperfine couplings were a median of 22% from 9 measured ones. That missed our marks, but beat predicting no change between like cases."], "members": [{"member": "in charge +2, 1.7 Å into the amorphous InGaZnO₄ from interface 1, amorphous InGaZnO₄ under amorphous Al₂O₃; in charge +1, 1.8 Å into the amorphous InGaZnO₄ from interface 1, amorphous InGaZnO₄ under amorphous Al₂O₃ (started beside O134)", "note": "In HSE06 these two charges are never the lowest together. In HSE06's charge +3 the stack has rebonded well beyond the defect, and an atom over 5 Å away has moved by over 1 Å. Its energy and levels include that rearrangement. In a cell of twice the area, charge +2 didn't stay at the defect or gave no result, so it may be bound only by the small cell.", "HSE06": 2.53, "HISS": 3.17, "TASK": 1.97}, {"member": "in charge +2, 1.5 Å into the amorphous InGaZnO₄ from interface 1, amorphous InGaZnO₄ under amorphous Al₂O₃; in charge +1, 1.8 Å into the amorphous InGaZnO₄ from interface 1, amorphous InGaZnO₄ under amorphous Al₂O₃ (started beside O122)", "note": "In HSE06 these two charges are never the lowest together. In HSE06's charge +3, +2 and +1 the added atom has displaced one of the stack's own, which leaves In25 as the interstitial. The place given is that one's, but the near atoms are centred on the added atom. A cell of twice the area moves HSE06's energy of charge +3 by +0.20 eV, so the values aren't converged to better than that. In HSE06 the far atoms' potential fits the model of charge +3 poorly, so its correction is less sure.", "HSE06": 1.92, "HISS": 2.48, "TASK": 1.08, "r²SCAN": 1.05}, {"member": "in charge +2, 0.4 Å into the amorphous InGaZnO₄ from interface 1, amorphous InGaZnO₄ under amorphous Al₂O₃; in charge +1, 0.3 Å into the amorphous InGaZnO₄ from interface 1, amorphous InGaZnO₄ under amorphous Al₂O₃ (started beside O74)", "note": "In HSE06 these two charges are never the lowest together. In HSE06 these atoms have left their sites in the clean stack, by up to 2.1 Å: in charge +3, Zn41. The energies and levels of such a charge include that rearrangement. In HSE06's charge +3 the added atom has pushed one of the stack's own over 2 Å away. The place given is the added atom's, and the trap may lie several Å from it. In HSE06's charge +3 the atoms that have moved or rebonded reach nearly or right across the cell, so that form may need its own periodic images. A cell of twice the area gave no check of it.", "HSE06": 2.44, "HISS": 3.02, "TASK": 2.0, "r²SCAN": 1.68}, {"member": "in charge +2, 0.4 Å into the amorphous InGaZnO₄ from interface 1, amorphous InGaZnO₄ under amorphous Al₂O₃; in charge +1, 0.3 Å into the amorphous InGaZnO₄ from interface 1, amorphous InGaZnO₄ under amorphous Al₂O₃ (started beside O216)", "note": "In HSE06 these two charges are never the lowest together.", "HSE06": 2.44, "HISS": 3.02, "TASK": 2.01, "r²SCAN": 1.67}, {"member": "in charge +2, 5.2 Å into the amorphous Al₂O₃ from interface 2, amorphous InGaZnO₄ over amorphous Al₂O₃; in charge +1, 5.3 Å into the amorphous Al₂O₃ from interface 2, amorphous InGaZnO₄ over amorphous Al₂O₃ (started beside O79)", "note": "In HSE06 these two charges are never the lowest together. Its own record counts from the other face of amorphous InGaZnO₄, whose edge differs by -0.14 eV in HSE06.", "HSE06": 2.98, "HISS": 3.69, "TASK": 2.19, "r²SCAN": 2.11}], "agreement": {"margin": 0.05, "HISS against HSE06": {"on_each_member's_sign": {"agree": 5, "disagree": 0}, "on_each_pair's_order": {"agree": 9, "disagree": 0, "too_close_to_tell": 1}, "mean_difference": 0.614, "mean_absolute_difference_as_percent_of_the_mean_size": 24.9, "mean_absolute_difference_in_changes_between_members_as_percent_of_their_mean_size": 16.3}, "TASK against HSE06": {"on_each_member's_sign": {"agree": 5, "disagree": 0}, "on_each_pair's_order": {"agree": 7, "disagree": 0, "too_close_to_tell": 3}, "mean_difference": -0.612, "mean_absolute_difference_as_percent_of_the_mean_size": 24.9, "mean_absolute_difference_in_changes_between_members_as_percent_of_their_mean_size": 52.9}, "r²SCAN against HSE06": {"on_each_member's_sign": {"agree": 4, "disagree": 0}, "on_each_pair's_order": {"agree": 5, "disagree": 0, "too_close_to_tell": 1}, "mean_difference": -0.818, "mean_absolute_difference_as_percent_of_the_mean_size": 33.4, "mean_absolute_difference_in_changes_between_members_as_percent_of_their_mean_size": 13.5}}}, {"quantity": "the formation energy of charge +2, in eV, with atoms exchanged with their elements and the Fermi level at the valence edge of amorphous InGaZnO₄", "methods_and_checks": ["Plane-wave PAW DFT, with waves that fade out about a cutoff of 510 eV and end at 561, the one k-point (¼, ¼, ¼) and 0.01 eV of Gaussian smearing. The meta-GGA r²SCAN and the screened hybrid HSE06 each relaxed all the atoms, at a fixed lattice. Each cell is a periodic stack of 200 to 350 atoms or so, and a charge's images are corrected for in a model of layered dielectrics. Each charge has the lowest form that a search found near that site with the charge kept at the defect. Where a level lies outside the stack's gap, one of its charges is only metastable, and may lie several eV over a form that gives its carrier to the bands. A layer's band edges are calculated apart, in the same functional on a k-mesh, and lined up by the potential at its inner atoms. They are the bulk material's, and lack a thin layer's confinement, though a monolayer's are those of the lone sheet. A crystal's have r²SCAN's shift from spin–orbit coupling, which nothing else has, and a glass's lie in the tails of its bands. Against 10 measured levels of dangling bonds at Si and SiC under SiO₂, HSE06 was 0.58 eV off on average (28% of the gap). That failed our check, as it did no better between like cases than predicting no change. On Si its +1/0 levels were on average 0.31 eV too low (28%), and its 0/−1 levels 0.13 eV too high (12%). On SiC those of a C adatom over a second-layer C, which may not be the measured centre, were 2.01 eV too high (62%). Against 46 measured levels of main-group defects in bulk crystals, placed in the middle of such stacks' channels, HSE06 gave a value for 43, and was 0.13 eV off on average (7% of the gap). That missed our marks, but beat predicting no change between like cases. Against 24 measured levels of transition metals placed likewise, HSE06 was 0.18 eV off on average (13% of the gap). That passed our check. Against 9 measured levels in insulators, which are less surely assigned, HSE06 gave a value for 7, and was 0.54 eV off on average (8% of the insulator's calculated gap), mostly too low. That missed our marks, but beat predicting no change between like cases. Against 36 measured valence offsets at insulators, HSE06 was 0.73 eV off on average (36% of their size), mostly too low. That missed our marks, but beat predicting no change between like cases. HSE06's isotropic hyperfine couplings were a median of 22% from 9 measured ones. That missed our marks, but beat predicting no change between like cases."], "members": [{"member": "1.7 Å into the amorphous InGaZnO₄ from interface 1, amorphous InGaZnO₄ under amorphous Al₂O₃ (started beside O134)", "note": "In HSE06's charge +3 the stack has rebonded well beyond the defect, and an atom over 5 Å away has moved by over 1 Å. Its energy and levels include that rearrangement. In a cell of twice the area, charge +2 didn't stay at the defect or gave no result, so it may be bound only by the small cell.", "HSE06": -3.85, "HISS": -4.84}, {"member": "1.5 Å into the amorphous InGaZnO₄ from interface 1, amorphous InGaZnO₄ under amorphous Al₂O₃ (started beside O122)", "note": "In HSE06's charge +3, +2 and +1 the added atom has displaced one of the stack's own, which leaves In25 as the interstitial. The place given is that one's, but the near atoms are centred on the added atom. A cell of twice the area moves HSE06's energy of charge +3 by +0.20 eV, so the values aren't converged to better than that. In HSE06 the far atoms' potential fits the model of charge +3 poorly, so its correction is less sure.", "HSE06": -3.45, "HISS": -4.49, "r²SCAN": -2.21}, {"member": "0.4 Å into the amorphous InGaZnO₄ from interface 1, amorphous InGaZnO₄ under amorphous Al₂O₃ (started beside O74)", "note": "In HSE06 these atoms have left their sites in the clean stack, by up to 2.1 Å: in charge +3, Zn41. The energies and levels of such a charge include that rearrangement. In HSE06's charge +3 the added atom has pushed one of the stack's own over 2 Å away. The place given is the added atom's, and the trap may lie several Å from it. In HSE06's charge +3 the atoms that have moved or rebonded reach nearly or right across the cell, so that form may need its own periodic images. A cell of twice the area gave no check of it.", "HSE06": -3.91, "HISS": -4.97, "r²SCAN": -2.69}, {"member": "0.4 Å into the amorphous InGaZnO₄ from interface 1, amorphous InGaZnO₄ under amorphous Al₂O₃ (started beside O216)", "HSE06": -3.91, "HISS": -4.97, "r²SCAN": -2.69}, {"member": "5.2 Å into the amorphous Al₂O₃ from interface 2, amorphous InGaZnO₄ over amorphous Al₂O₃ (started beside O79)", "note": "Its own record counts from the other face of amorphous InGaZnO₄, whose edge differs by -0.14 eV in HSE06.", "HSE06": -3.56, "HISS": -4.78, "r²SCAN": -2.11}], "agreement": {"margin": 0.05, "all methods": {"on_each_member's_sign": {"agree": 5, "disagree": 0}, "on_each_pair's_order": {"agree": 8, "disagree": 1, "too_close_to_tell": 1}}, "HISS against HSE06": {"on_each_member's_sign": {"agree": 5, "disagree": 0}, "on_each_pair's_order": {"agree": 9, "disagree": 0, "too_close_to_tell": 1}, "mean_difference": -1.07, "mean_absolute_difference_as_percent_of_the_mean_size": 28.7, "mean_absolute_difference_in_changes_between_members_as_percent_of_their_mean_size": 37.8}, "r²SCAN against HSE06": {"on_each_member's_sign": {"agree": 4, "disagree": 0}, "on_each_pair's_order": {"agree": 4, "disagree": 1, "too_close_to_tell": 1}, "mean_difference": 1.28, "mean_absolute_difference_as_percent_of_the_mean_size": 34.6, "mean_absolute_difference_in_changes_between_members_as_percent_of_their_mean_size": 41.0}}}]}